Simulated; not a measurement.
{"formula": "Ca3Cu2In4", "space_group": "C2/m", "property": "plasma frequency and Fermi velocity", "method": {"name": "r²SCAN", "program": "The DFT code and BoltzTraP2 26.3.1", "known_error": "In our tests on 28 metals, its plasma frequencies missed the measured ones by 13% in the median and were mostly too high, most of all in the magnets Fe and FeSn, at 1.7 and 2.6 times the measured."}, "notes": ["BoltzTraP2 interpolated the bands from 2017 irreducible k-points. The sums over the Fermi surface are at 300 K, without spin–orbit coupling. The plasma frequency is Drude's, unscreened. All electrons are taken to have one mean free path λ, which isn't calculated. Correlations that make electrons heavier are left out."], "values": {"plasma_frequency_eV": 3.75, "rms_fermi_velocity_1e5_m_per_s": 5.77, "resistivity_times_mean_free_path_1e-16_ohm_m2": 21.7, "lowest_plasma_frequency_eV": 2.93, "highest_plasma_frequency_eV": 4.24, "resistivity_times_mean_free_path_along_best_axis_1e-16_ohm_m2": 16.6, "resistivity_times_mean_free_path_along_worst_axis_1e-16_ohm_m2": 36.3}, "structure": {"cell": {"a": 11.085, "b": 4.681, "c": 9.122, "beta": 113.33}, "sites": [["Ca", "2a", 0, 0, 0], ["Ca", "4i", 0.3204, 0, 0.3608], ["Cu", "4i", 0.4086, 0, 0.7355], ["In", "4i", 0.0254, 0, 0.3553], ["In", "4i", 0.2664, 0, 0.9149]], "relaxed_in": "r²SCAN", "starting_structure": "a calculated one from the Alexandria database"}, "ground_state": {"method": "r²SCAN", "program": "dft", "energy_above_hull_meV_per_atom": 51, "magnetic_order": "none"}, "notes_on_the_results": {"notes": ["The plasma frequency is 4.24 eV along b, 3.96 at 4° from the normal to the ab plane and 2.93 at 4° from a, with a root mean square of 3.75. On their own k-mesh, these sums have 0.39 states per eV and atom at the Fermi level.", "The resistivity times λ is 16.6 × 10⁻¹⁶ Ω m² along b, 19.9 at 2° from the normal to the ab plane and 36.3 at 2° from a, with a harmonic mean of 21.7."]}, "run_times": {"this_property": ["r²SCAN single point with band energies, 8 runs (9 atoms, 240 k-points): from 13 s (bands at 116 k-points) to 31 s (bands at 1,008 k-points) on 16 vCPUs (AMD EPYC), summing to 3.0 min.", "BoltzTraP2, band interpolation and Boltzmann transport, 4 runs (9 atoms, 6 bands): from 4 s (116 irreducible k-points) to 20 s (2,017 irreducible k-points) on 4 vCPUs (AMD EPYC), summing to 38 s.", "Together these used 50 vCPU-minutes."]}}